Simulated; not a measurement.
{"formula": "Ni2Ga2Sn", "space_group": "P-3m1", "property": "relaxed structure and formation energy", "method": {"name": "r²SCAN", "program": "dft", "known_error": "On alloys and other crystals with few anions or none in our tests, it missed measured formation enthalpies by 0.05 eV per atom and volumes by 1.5% on average. Its competing phases and elements may have used any of our builds. Put on one zero, their energies agreed within 0.13 meV per atom in nine of ten, but about one magnetic run in fifty ended in another state."}, "notes": ["A learned potential took the relaxation's first steps, and DFT finished it. No distortion of lower symmetry was looked for, except any that an order of spins or orbitals brings, so the crystal may be unstable against one.", "The values with spin–orbit coupling rest on a further run, with no atom moved. All the others leave it out.", "The hull is built from a list of measured and predicted phases of these elements, in the same method. Most of those were relaxed by a learned potential and then loosely by DFT, which in a few left the potential's cell as it was.", "In our tests the cohesive energies of 22 transition metals missed by 0.4 eV per atom on average, and a compound carries its elements' errors in proportion.", "The states at the Fermi level are averaged over about 0.1 eV.", "The formation energy is relative to ferromagnetic fcc Ni, α-Ga and grey Sn.", "Our list of phases has no other structure of this formula, so none was compared.", "r²SCAN puts grey tin, the reference for Sn, about 0.1 eV per atom too far below white tin, the metal (against the real difference in Mehl et al., arXiv:2010.07168). So a metal's formation energy can be about 0.1 eV too high for each Sn atom, as our fit to measured intermetallics also finds, with a wide scatter. That changes its energy above the hull only where elemental Sn is a competing phase."], "values": {"formation_energy_eV_per_atom": -0.244, "energy_above_hull_meV_per_atom": 96, "cohesive_energy_eV_per_atom": 3.89, "band_gap_eV": 0.0, "states_at_fermi_level_per_eV_per_atom": 0.25, "unenhanced_sommerfeld_coefficient_mJ_per_K2_per_mol_of_atoms": 0.58, "density_g_per_cm3": 8.22, "volume_Å3_per_atom": 15.17, "magnetic_order": "none", "formation_energy_with_spin_orbit_eV_per_atom": -0.243, "band_gap_with_spin_orbit_eV": 0.0, "states_at_fermi_level_with_spin_orbit_per_eV_per_atom": 0.25, "dimensions_of_bonding": 3, "is_polar": false, "nearest_neighbours_Å": {"Ni–Ga": 2.37, "Ni–Sn": 2.55}, "neighbours": {"Ni": "5 Ga (1 at 2.37, 1 at 2.50 and 3 at 2.67 Å), 3 Sn at 2.55 Å and 3 Ni at 2.84 Å", "Ga": "5 Ni (1 at 2.37, 1 at 2.50 and 3 at 2.67 Å), 3 Ga at 2.78 Å and 3 Sn at 3.03 Å", "Sn": "6 Ni at 2.55 Å and 6 Ga at 3.03 Å"}, "lowest_mixture_of_other_formulas": [{"formula": "Ni2Ga3", "space_group": "P-3m1", "share_of_atoms": 0.667, "formation_energy_eV_per_atom": -0.426, "structure_is_from": "the Materials Project"}, {"formula": "NiSn", "space_group": "P6_3/mmc", "share_of_atoms": 0.267, "formation_energy_eV_per_atom": -0.21}, {"formula": "Sn", "share_of_atoms": 0.067}], "energy_above_that_mixture_meV_per_atom": 96}, "structure": {"cell": {"a": 4.241, "c": 4.872}, "sites": [["Ni", "2d", "1/3", "2/3", 0.1472], ["Ga", "2d", "1/3", "2/3", 0.6344], ["Sn", "1a", 0, 0, 0]], "relaxed_in": "r²SCAN", "before_relaxation": {"source": "a calculated one from the Alexandria database", "space_group": "P-3m1", "cell": {"a": 4.302, "c": 4.938}, "sites": [["Ni", "2d", "1/3", "2/3", 0.1451], ["Ga", "2d", "1/3", "2/3", 0.6328], ["Sn", "1a", 0, 0, 0]]}}, "notes_on_the_results": {"notes": ["No lower state came from starting with parallel spins."]}, "run_times": {"relaxation_and_ground_state": ["The learned potential PET-OMat, first guess at the structure, which DFT may not use (5 atoms): 5 s on 4 vCPUs (AMD EPYC).", "r²SCAN single point, 5 runs (5 atoms): from 5 s (135 k-points, spin-polarised) to 11 s (525 k-points, spin-polarised, light settings) on 4 vCPUs (Intel Xeon), summing to 41 s.", "r²SCAN relaxation (5 atoms, 486 k-points, 6 steps): 15 s on 4 vCPUs (Intel Xeon).", "r²SCAN single point with band energies (5 atoms, 648 k-points, bands at 350 k-points): 14 s on 4 vCPUs (Intel Xeon).", "r²SCAN single point with density of states (5 atoms, 288 k-points, 2,304-point k-mesh for the density of states): 11 s on 4 vCPUs (Intel Xeon).", "r²SCAN+SOC single point with density of states (5 atoms, 288 k-points, 2,304-point k-mesh for the density of states): 13 s on 16 vCPUs (AMD EPYC).", "Together these used 9.2 vCPU-minutes."]}}